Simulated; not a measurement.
{"formula": "Pb3O2I2", "space_group": "Pnma", "property": "effective masses", "method": {"name": "r²SCAN+rVV10 without spin–orbit coupling or phonons, as the bare bands' conductivity masses, averaged over each edge's carriers at 300 K", "program": "The DFT code and BoltzTraP2 26.3.1", "known_error": "Without spin–orbit coupling, masses in compounds of Tl, Pb, Bi, Po or At can be far off, and in our tests on two lead chalcogenides were about four times the measured ones or more."}, "notes": ["A carrier's mass is the harmonic mean over directions.", "The distance to the next band is the least at one k-point, among the states within 0.1 eV of the edge.", "Spin–orbit coupling on its heavy atoms can change the masses markedly.", "Coordinates of k are in the reciprocal axes of the conventional cell.", "The remaining notes are on the crystal's structure and ground state.", "The gap in r²SCAN+rVV10 is typically 20 to 30% too narrow, by our tests.", "With spin–orbit coupling a gap in r²SCAN+rVV10 is usually too narrow, so it needn't be nearer the real one than the gap without."], "caution": "Some of these results are doubtful; see the notes after them.", "structure": {"cell": {"a": 17.883, "b": 5.954, "c": 7.481}, "sites": [["Pb", "4c", 0.0279, 0.25, 0.1505], ["Pb", "4c", 0.108, 0.25, 0.7095], ["Pb", "4c", 0.3396, 0.25, 0.5253], ["O", "8d", 0.0742, 0.5001, 0.9171], ["I", "4c", 0.2406, 0.25, 0.169], ["I", "4c", 0.4353, 0.25, 0.9078]], "relaxed_in": "r²SCAN+rVV10", "starting_structure": "a measured one from the Crystallography Open Database"}, "values": {"electron_mass_mₑ": 0.71, "electron_masses_by_direction_mₑ": {"along c": 0.53, "along b": 0.57, "along a": 1.8}, "electron_density_of_states_mass_mₑ": 0.91, "effective_density_of_conduction_states_at_300_K_per_cm3": 2.2e+19, "conduction_bottom_at": "Γ", "distance_to_the_next_conduction_band_eV": 0.0, "hole_mass_mₑ": 1.6, "hole_masses_by_direction_mₑ": {"along b": 0.92, "along c": 1.9, "along a": 3.1}, "hole_density_of_states_mass_mₑ": 2.5, "effective_density_of_valence_states_at_300_K_per_cm3": 1e+20, "valence_top_at": "zone-boundary point k = (0, 0.5, 0)", "distance_to_the_next_valence_band_eV": 0.0}, "ground_state": {"method": "r²SCAN+rVV10", "program": "dft", "energy_above_hull_meV_per_atom": 0, "magnetic_order": "none"}, "notes_on_the_results": {"notes": ["Two bands meet at the valence top, to within 5 meV.", "With spin–orbit coupling the conduction bottom is at a point near k = (0.33, 0, 0), so the electrons' masses may differ from these.", "The remaining notes are on the crystal's structure and ground state.", "The ground state's band edges weren't searched for again with spin–orbit coupling, so its gap with that may be too wide."]}, "run_times": {"this_property": ["r²SCAN+rVV10 single point with band energies, 6 runs (28 atoms, 12 k-points): from 18 s (bands at 22 k-points) to 2.3 min (bands at 320 k-points) on 16 vCPUs (AMD EPYC), summing to 8.8 min.", "r²SCAN+rVV10 single point with band energies (28 atoms, 12 k-points, bands at 1 k-point): 20 s on 4 vCPUs (AMD EPYC).", "BoltzTraP2, band interpolation and Boltzmann transport (28 atoms, 12 bands, 611 irreducible k-points): 10 s on 4 vCPUs (AMD EPYC).", "Together these used 2.4 vCPU-hours."]}}